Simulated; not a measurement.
{"series": "On HfF₄(100) with one added HfF₄ unit, one Hf atom takes one Me₂amd after another", "what_changes": "their number", "about": "These values are gathered from the members' own records, and the series may have further members that aren't given here. A pair of members is compared in the methods that have both. The methods disagree on it if two put it in opposite orders, each by more than any stated margin, and it's otherwise too close to tell if one is within that margin. Signs are counted likewise. A percentage is null where the mean size is within the margin. Agreement between methods doesn't show that they're right.", "quantities": [{"quantity": "the energy to take up the last ligand from its acid, in eV", "methods_and_checks": ["A model of a step in thermal atomic layer etching. Materials and reagents are varied systematically, so this pair needn't be a known or workable etch. Each value is the energy of its equation's right side less the left, so a large positive one is a very unfavourable step. What isn't in square brackets is a gas. Each gas is the one written molecule, though some would condense or form dimers, as those of Al and Ga do strongly. Plane-wave PAW DFT, with no zero-point terms. Learned potentials proposed the structures, r²SCAN+rVV10 converged them, and any other method is a single point on those. RPBE has no dispersion term, so can put a state that dispersion binds, as it does a large adsorbed molecule, far too high. This sort missed our check against the temperatures at which chlorosilanes and TiCl₄ begin to etch fluoride powders, which tests only an order. Over 17 cases, the energy of an atom's whole removal from one flat face in r²SCAN+rVV10 put 28 of 38 like pairs (74%) in the measured order, where the mark was 75% and chance gives 50%. Those cases rest on seven slabs, and no other ligand or sort of surface was tested. With two or more ligands on the atom, one search alone can miss a far lower form. "], "members": [{"member": "1", "note": "[surface] + H(Me₂amd) → [Hf with 1 Me₂amd] + HF. It starts from a rebuilt surface, 0.09 eV below the prepared one in r²SCAN+rVV10, in which the Hf atom has 6 F as neighbours. HSE06-D3(BJ), rev-vdW-DF2 and above all RPBE put the prepared surface below the rebuilt one, which shifts their values wherever only one side is rebuilt. Me₂amd is N,N'-dimethylacetamidinate.", "r²SCAN+rVV10": -0.51, "ωB97M-V": -0.57}, {"member": "2", "note": "[Hf with 1 Me₂amd] + H(Me₂amd) → [Hf with 2 Me₂amd] + HF. It starts from a rebuilt surface, 0.09 eV below the prepared one in r²SCAN+rVV10, in which the Hf atom has 6 F as neighbours. HSE06-D3(BJ), rev-vdW-DF2 and above all RPBE put the prepared surface below the rebuilt one, which shifts their values wherever only one side is rebuilt. Me₂amd is N,N'-dimethylacetamidinate.", "r²SCAN+rVV10": -0.2, "HSE06-D3(BJ)": -0.37, "rev-vdW-DF2": -0.21, "RPBE": 0.54, "ωB97M-V": -0.27}, {"member": "3", "note": "[Hf with 2 Me₂amd] + H(Me₂amd) → [Hf with 3 Me₂amd] + HF. It starts from a rebuilt surface, 0.09 eV below the prepared one in r²SCAN+rVV10, in which the Hf atom has 6 F as neighbours. HSE06-D3(BJ), rev-vdW-DF2 and above all RPBE put the prepared surface below the rebuilt one, which shifts their values wherever only one side is rebuilt. With 3 Me₂amd, the Hf atom has moved 2.3 Å from its place in the rebuilt surface, and is already partly removed. Me₂amd is N,N'-dimethylacetamidinate.", "r²SCAN+rVV10": 0.34, "HSE06-D3(BJ)": 0.29, "rev-vdW-DF2": 0.39, "RPBE": 1.34, "ωB97M-V": 0.2}]}, {"quantity": "the energy for the atom to leave with its ligands, in eV", "methods_and_checks": ["A model of a step in thermal atomic layer etching. Materials and reagents are varied systematically, so this pair needn't be a known or workable etch. Each value is the energy of its equation's right side less the left, so a large positive one is a very unfavourable step. What isn't in square brackets is a gas. Each gas is the one written molecule, though some would condense or form dimers, as those of Al and Ga do strongly. Plane-wave PAW DFT, with no zero-point terms. Learned potentials proposed the structures, r²SCAN+rVV10 converged them, and any other method is a single point on those. RPBE has no dispersion term, so can put a state that dispersion binds, as it does a large adsorbed molecule, far too high. This sort missed our check against the temperatures at which chlorosilanes and TiCl₄ begin to etch fluoride powders, which tests only an order. Over 17 cases, the energy of an atom's whole removal from one flat face in r²SCAN+rVV10 put 28 of 38 like pairs (74%) in the measured order, where the mark was 75% and chance gives 50%. Those cases rest on seven slabs, and no other ligand or sort of surface was tested. With two or more ligands on the atom, one search alone can miss a far lower form. "], "members": [{"member": "1", "note": "[Hf with 1 Me₂amd] → [vacancy] + HfF₃(Me₂amd). It starts from a rebuilt surface, 0.09 eV below the prepared one in r²SCAN+rVV10, in which the Hf atom has 6 F as neighbours. HSE06-D3(BJ), rev-vdW-DF2 and above all RPBE put the prepared surface below the rebuilt one, which shifts their values wherever only one side is rebuilt.", "r²SCAN+rVV10": 2.92, "HSE06-D3(BJ)": 2.51, "rev-vdW-DF2": 2.13, "RPBE": 0.1, "ωB97M-V": 2.98}, {"member": "2", "note": "[Hf with 2 Me₂amd] → [vacancy] + HfF₂(Me₂amd)₂. It starts from a rebuilt surface, 0.09 eV below the prepared one in r²SCAN+rVV10, in which the Hf atom has 6 F as neighbours. HSE06-D3(BJ), rev-vdW-DF2 and above all RPBE put the prepared surface below the rebuilt one, which shifts their values wherever only one side is rebuilt.", "r²SCAN+rVV10": 3.57, "HSE06-D3(BJ)": 3.27, "rev-vdW-DF2": 2.82, "ωB97M-V": 3.63}, {"member": "3", "note": "[Hf with 3 Me₂amd] → [vacancy] + HfF(Me₂amd)₃. It starts from a rebuilt surface, 0.09 eV below the prepared one in r²SCAN+rVV10, in which the Hf atom has 6 F as neighbours. HSE06-D3(BJ), rev-vdW-DF2 and above all RPBE put the prepared surface below the rebuilt one, which shifts their values wherever only one side is rebuilt. With 3 Me₂amd, the Hf atom has moved 2.3 Å from its place in the rebuilt surface, and is already partly removed.", "r²SCAN+rVV10": 3.83, "HSE06-D3(BJ)": 3.58, "rev-vdW-DF2": 3.03, "RPBE": 0.15, "ωB97M-V": 4.0}]}, {"quantity": "the energy of the whole removal from this site, in eV", "methods_and_checks": ["A model of a step in thermal atomic layer etching. Materials and reagents are varied systematically, so this pair needn't be a known or workable etch. Each value is the energy of its equation's right side less the left, so a large positive one is a very unfavourable step. What isn't in square brackets is a gas. Each gas is the one written molecule, though some would condense or form dimers, as those of Al and Ga do strongly. Plane-wave PAW DFT, with no zero-point terms. Learned potentials proposed the structures, r²SCAN+rVV10 converged them, and any other method is a single point on those. RPBE has no dispersion term, so can put a state that dispersion binds, as it does a large adsorbed molecule, far too high. This sort missed our check against the temperatures at which chlorosilanes and TiCl₄ begin to etch fluoride powders, which tests only an order. Over 17 cases, the energy of an atom's whole removal from one flat face in r²SCAN+rVV10 put 28 of 38 like pairs (74%) in the measured order, where the mark was 75% and chance gives 50%. Those cases rest on seven slabs, and no other ligand or sort of surface was tested. With two or more ligands on the atom, one search alone can miss a far lower form. "], "members": [{"member": "1", "note": "[surface] + H(Me₂amd) → [vacancy] + HfF₃(Me₂amd) + HF. It starts from a rebuilt surface, 0.09 eV below the prepared one in r²SCAN+rVV10, in which the Hf atom has 6 F as neighbours. HSE06-D3(BJ), rev-vdW-DF2 and above all RPBE put the prepared surface below the rebuilt one, which shifts their values wherever only one side is rebuilt.", "r²SCAN+rVV10": 2.41, "HSE06-D3(BJ)": 1.74, "rev-vdW-DF2": 1.51, "ωB97M-V": 2.41}, {"member": "2", "note": "[surface] + 2 H(Me₂amd) → [vacancy] + HfF₂(Me₂amd)₂ + 2 HF. It starts from a rebuilt surface, 0.09 eV below the prepared one in r²SCAN+rVV10, in which the Hf atom has 6 F as neighbours. HSE06-D3(BJ), rev-vdW-DF2 and above all RPBE put the prepared surface below the rebuilt one, which shifts their values wherever only one side is rebuilt.", "r²SCAN+rVV10": 2.86, "HSE06-D3(BJ)": 2.13, "rev-vdW-DF2": 1.98, "ωB97M-V": 2.79}, {"member": "3", "note": "[surface] + 3 H(Me₂amd) → [vacancy] + HfF(Me₂amd)₃ + 3 HF. It starts from a rebuilt surface, 0.09 eV below the prepared one in r²SCAN+rVV10, in which the Hf atom has 6 F as neighbours. HSE06-D3(BJ), rev-vdW-DF2 and above all RPBE put the prepared surface below the rebuilt one, which shifts their values wherever only one side is rebuilt.", "r²SCAN+rVV10": 3.45, "HSE06-D3(BJ)": 2.73, "rev-vdW-DF2": 2.58, "ωB97M-V": 3.35}]}, {"quantity": "the energy of the whole removal from the bulk crystal, in eV", "methods_and_checks": ["A model of a step in thermal atomic layer etching. Materials and reagents are varied systematically, so this pair needn't be a known or workable etch. Each value is the energy of its equation's right side less the left, so a large positive one is a very unfavourable step. What isn't in square brackets is a gas. Each gas is the one written molecule, though some would condense or form dimers, as those of Al and Ga do strongly. Plane-wave PAW DFT, with no zero-point terms. Learned potentials proposed the structures, r²SCAN+rVV10 converged them, and any other method is a single point on those. RPBE has no dispersion term, so can put a state that dispersion binds, as it does a large adsorbed molecule, far too high. This sort missed our check against the temperatures at which chlorosilanes and TiCl₄ begin to etch fluoride powders, which tests only an order. Over 17 cases, the energy of an atom's whole removal from one flat face in r²SCAN+rVV10 put 28 of 38 like pairs (74%) in the measured order, where the mark was 75% and chance gives 50%. Those cases rest on seven slabs, and no other ligand or sort of surface was tested. With two or more ligands on the atom, one search alone can miss a far lower form. "], "members": [{"member": "1", "note": "[Hf's share of the crystal] + H(Me₂amd) → HfF₃(Me₂amd) + HF.", "r²SCAN+rVV10": 2.92, "HSE06-D3(BJ)": 2.52, "rev-vdW-DF2": 2.22, "RPBE": 0.94, "ωB97M-V": 2.92}, {"member": "2", "note": "[Hf's share of the crystal] + 2 H(Me₂amd) → HfF₂(Me₂amd)₂ + 2 HF.", "r²SCAN+rVV10": 3.37, "HSE06-D3(BJ)": 2.91, "rev-vdW-DF2": 2.69, "RPBE": 1.71, "ωB97M-V": 3.3}, {"member": "3", "note": "[Hf's share of the crystal] + 3 H(Me₂amd) → HfF(Me₂amd)₃ + 3 HF.", "r²SCAN+rVV10": 3.97, "HSE06-D3(BJ)": 3.51, "rev-vdW-DF2": 3.29, "RPBE": 2.87, "ωB97M-V": 3.86}], "agreement": {"margin": 0.03, "all methods but RPBE": {"on_each_member's_sign": {"agree": 3, "disagree": 0}, "on_each_pair's_order": {"agree": 3, "disagree": 0}}, "all methods": {"on_each_member's_sign": {"agree": 3, "disagree": 0}, "on_each_pair's_order": {"agree": 3, "disagree": 0}}, "HSE06-D3(BJ) against r²SCAN+rVV10": {"on_each_member's_sign": {"agree": 3, "disagree": 0}, "on_each_pair's_order": {"agree": 3, "disagree": 0}, "mean_absolute_difference_as_percent_of_the_mean_size": 12.9, "mean_absolute_difference_in_changes_between_members_as_percent_of_their_mean_size": 5.7}, "rev-vdW-DF2 against r²SCAN+rVV10": {"on_each_member's_sign": {"agree": 3, "disagree": 0}, "on_each_pair's_order": {"agree": 3, "disagree": 0}, "mean_difference": -0.687, "mean_absolute_difference_as_percent_of_the_mean_size": 20.1, "mean_absolute_difference_in_changes_between_members_as_percent_of_their_mean_size": 1.9}, "ωB97M-V against r²SCAN+rVV10": {"on_each_member's_sign": {"agree": 3, "disagree": 0}, "on_each_pair's_order": {"agree": 3, "disagree": 0}, "mean_difference": -0.06, "mean_absolute_difference_as_percent_of_the_mean_size": 1.8, "mean_absolute_difference_in_changes_between_members_as_percent_of_their_mean_size": 10.5}, "RPBE against r²SCAN+rVV10": {"on_each_member's_sign": {"agree": 3, "disagree": 0}, "on_each_pair's_order": {"agree": 3, "disagree": 0}, "mean_difference": -1.58, "mean_absolute_difference_as_percent_of_the_mean_size": 46.2, "mean_absolute_difference_in_changes_between_members_as_percent_of_their_mean_size": 83.8}}}]}